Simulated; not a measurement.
{"formula": "LiNiPO4", "space_group": "Pnma", "property": "the electronic and static permittivities, Born charges and optical vibrations at Γ", "method": {"name": "the dielectric response, starting from the crystal as relaxed in HSEsol", "program": "our DFT code", "run_in": "HSEsol", "as_run": ["Our DFT code calculated the response to a field and the vibrations at Γ by perturbation theory in HSEsol, for the relaxed crystal, in its magnetic order. The force constants come from a coarser k-mesh than usual, on which soft polar vibrations come out too soft."], "by_quantity": ["birefringence: HSEsol, of the electrons alone, at long wavelengths; in size", "refractive index: HSEsol, of the electrons alone, at long wavelengths"], "in_general": "Perturbation theory gives the electronic permittivity and, except in most magnets, the Born charges. Where it can't take the ground state's functional, another stands in. Harmonic vibrations give the ions' part. Against measurements, r²SCAN's electronic permittivity was typically 5% off (HSE06's 2%), at worst 31% high or 66% low, and the top frequency 3%. Across 120 crystals, r²SCAN's static permittivity was typically 4% off below 20, and 21% above. Our DFT code gives the electrons' response and force constants. A repeat uses VASP. Our own scripts take slopes where runs give only forces or Berry phases, impose symmetry and sum rules, find the modes, and apply Gonze and Lee's formulas."}, "caution": "Some of these results are doubtful; see the notes after them.", "structure": {"cell": {"a": 9.941, "b": 5.79, "c": 4.637}, "sites": [["Li", "4a", 0, 0, 0], ["Ni", "4c", 0.2257, 0.25, 0.4853], ["P", "4c", 0.406, 0.25, 0.9191], ["O", "4c", 0.0497, 0.25, 0.7007], ["O", "4c", 0.4011, 0.25, 0.2456], ["O", "8d", 0.166, 0.5408, 0.2775]], "relaxed_in": "HSEsol", "starting_structure": "a measured one from the Crystallography Open Database"}, "values": {"electronic_permittivity": 3.03, "static_permittivity": 7.2, "refractive_index": 1.74, "birefringence": 0.023, "lowest_optical_vibration_at_Γ_in_cm⁻¹": 115, "highest_vibration_at_Γ_without_the_longitudinal_shift_in_cm⁻¹": 1173, "highest_vibration_at_Γ_with_the_longitudinal_shift_in_cm⁻¹": 1208}, "notes_on_the_results": {"notes": ["Our DFT code calculated the response to a field and the vibrations at Γ by perturbation theory in HSEsol, for the relaxed crystal, in its magnetic order. The force constants come from a coarser k-mesh than usual, on which soft polar vibrations come out too soft.", "Electronic permittivity ε∞, with the ions held: 3.07 along a, 2.99 along b and 3.03 along c, with a mean of 3.03. Well below the gap and above the vibrations, the mean gives a refractive index of 1.740, and the birefringence is 0.023.", "Born charges in e, as means over directions: Li +1.11 (principal values +0.84, +1.17 and +1.33), Ni +2.18, P +3.50, O1 −1.70 (principal values −2.51, −1.34 and −1.24), O2 −1.67 (principal values −2.51, −1.34 and −1.16), O3 −1.71 (principal values −2.29, −1.71 and −1.14).", "Static permittivity, with the ions free and the cell held: 7.39 along a, 7.06 along b and 7.04 along c, with a mean of 7.16. Of the 4.14 that the ions add to the mean, 0.76 comes from the vibration at 271 cm⁻¹ (kinetic energy 62% Li, 18% O and 11% Ni), 0.63 from that at 231 cm⁻¹ (38% Li, 32% O and 22% Ni) and 0.53 from that at 375 cm⁻¹ (49% Li, 39% O and 11% Ni). The polar vibrations' mean frequency, weighted by what each adds and taken over inverse squares, is 328 cm⁻¹.", "Optical vibrations at Γ, without the longitudinal shift, run from 115 to 1173 cm⁻¹, and number 81. The lowest one's kinetic energy is 53% Ni, 35% O and 12% P, and the highest one's 57% O and 42% P. With the field that a long polar wave brings, the highest frequency in any direction is 1208 cm⁻¹."]}, "run_times": {"this_calculation": ["Our DFT code, HSEsol DFPT Γ-point phonons with their ground state (28 atoms, 18 k-points, spin-polarised): 1.7 h on 32 vCPUs (Intel Xeon).", "Our DFT code, HSEsol single point (28 atoms, 12 k-points, spin-polarised): 1.8 min on 16 vCPUs (Intel Xeon).", "Our DFT code, HSEsol DFPT permittivity and Born charges with their ground state (28 atoms, 12 k-points, spin-polarised): 13 min on 16 vCPUs (Intel Xeon).", "Together these used 57 vCPU-hours."]}}